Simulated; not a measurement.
{"formula": "K4NaCe3Se8", "space_group": "R-3m", "property": "relaxed structure and formation energy", "method": {"name": "r²SCAN+rVV10", "program": "dft", "known_error": "On compounds with a large volume per atom in our tests, it missed measured formation enthalpies by 0.06 eV per atom and volumes by 1.7% on average. Its competing phases and elements may have used any of our builds. Put on one zero, their energies agreed within 0.13 meV per atom in nine of ten, but about one magnetic run in fifty ended in another state."}, "notes": ["A learned potential took the relaxation's first steps, and DFT finished it. No distortion of lower symmetry was looked for, except any that an order of spins or orbitals brings, so the crystal may be unstable against one.", "The hull is built from a list of measured and predicted phases of these elements, in the same method. Most of those were relaxed by a learned potential and then loosely by DFT, which in a few left the potential's cell as it was.", "The states at the Fermi level are averaged over about 0.1 eV.", "A label such as K1 counts that element's sites, in the structure's order.", "The formation energy is relative to bcc K, bcc Na, fcc Ce and trigonal Se.", "Our list of phases has no other structure of this formula, so none was compared.", "r²SCAN leaves the 4f electron of trivalent Ce at the Fermi level, which can make an insulator a metal. A partly filled 4f shell has several states in r²SCAN, and a calculation can end in one that is up to 0.1 eV per atom above the lowest.", "r²SCAN+rVV10 can give a metal moments that are too large, or that the real one lacks, and can choose the wrong order.", "The moment on Ce is the spin alone, without the orbital moment, which opposes the spin and is usually larger."], "caution": "Some of these results are doubtful; see the notes after them.", "structure": {"cell": {"a": 8.594, "c": 22.448}, "sites": [["K", "3a", 0, 0, 0], ["K", "9e", 0.5, 0, 0], ["Na", "3b", 0, 0, 0.5], ["Ce", "9d", 0.5, 0, 0.5], ["Se", "6c", 0, 0, 0.2375], ["Se", "18h", 0.1594, 0.8406, 0.0977]], "relaxed_in": "r²SCAN+rVV10", "before_relaxation": {"source": "a calculated one from the Alexandria database", "space_group": "R-3m", "cell": {"a": 8.694, "c": 22.779}, "sites": [["K", "3a", 0, 0, 0], ["K", "9e", 0.5, 0, 0], ["Na", "3b", 0, 0, 0.5], ["Ce", "9d", 0.5, 0, 0.5], ["Se", "6c", 0, 0, 0.2362], ["Se", "18h", 0.1582, 0.8418, 0.0986]]}}, "values": {"formation_energy_eV_per_atom": -1.788, "energy_above_hull_meV_per_atom": 16, "cohesive_energy_eV_per_atom": 4.26, "band_gap_eV": 0.0, "states_at_fermi_level_per_eV_per_atom": 0.92, "unenhanced_sommerfeld_coefficient_mJ_per_K2_per_mol_of_atoms": 2.18, "density_g_per_cm3": 4.27, "volume_Å3_per_atom": 29.91, "magnetic_order": "ferromagnetic", "kind_of_order_is_decided_in_this_method": false, "net_moment_μB_per_formula_unit": 1.0, "dimensions_of_bonding": 3, "is_polar": false, "nearest_neighbours_Å": {"Ce–Se": 2.88, "Na–Se": 3.02, "K–Se": 3.23}, "neighbours": {"K1": "6 Se at 3.23 Å [KSe₆ octahedron, angles 79 to 101°]", "K2": "6 Se (2 at 3.28 and 4 at 3.35 Å) [KSe₆ octahedron, angles 81 to 99°]", "Na": "6 Se at 3.02 Å [NaSe₆ octahedron, angles 84 to 96°]", "Ce": "6 Se (4 at 2.88 and 2 at 2.95 Å) [CeSe₆ octahedron, angles 85 to 95°]", "Se1": "3 Ce at 2.95 Å and 3 K at 3.28 Å", "Se2": "2 Ce at 2.88 Å, 1 Na at 3.02 Å and 3 K (1 at 3.23 and 2 at 3.35 Å)"}, "lowest_mixture_of_other_formulas": [{"formula": "K3NaCe2Se6", "space_group": "C2/m", "share_of_atoms": 0.75, "formation_energy_eV_per_atom": -1.729, "structure_is_from": "Alexandria"}, {"formula": "KCeSe2", "space_group": "R-3m", "share_of_atoms": 0.25, "formation_energy_eV_per_atom": -2.028, "structure_is_by_analogy": true}], "energy_above_that_mixture_meV_per_atom": 16}, "notes_on_the_results": {"notes": ["Through its 6 Se, Na shares edges with 6 Ce. Through its 6 Se, Ce shares edges with 2 Na and 4 Ce. That count leaves out K.", "The magnetic order is undecided, since the lowest states are too close to rank with confidence.", "Any gap is under 0.05 eV. Its Fermi level lies less than 0.1 eV above a gap of about 0.7 eV, with 1 electron between them for every 16 atoms, and less than 0.1 eV below a gap of about 0.4 eV, with 2 holes between them for every 16 atoms."]}, "run_times": {"relaxation_and_ground_state": ["The learned potential PET-MAD, first guess at the structure, which DFT may not use (16 atoms): 8 s on 4 vCPUs (AMD EPYC).", "r²SCAN+rVV10 single point, 2 runs (16 atoms): 30 s (100 k-points, light settings) and 33 s (25 k-points, spin-polarised) on 4 vCPUs (Intel Xeon).", "r²SCAN+rVV10 single point, 9 runs (spin-polarised): from 7 s (16 atoms, 100 k-points, light settings) to 3.4 min (16 atoms, 8×8×8 k-mesh) on 16 vCPUs, summing to 9.9 min.", "r²SCAN+rVV10 relaxation (16 atoms, 108 k-points, spin-polarised, 4 steps): 14 s on 16 vCPUs (AMD EPYC).", "r²SCAN+rVV10 single point with band energies, 2 runs (16 atoms, 8×8×8 k-mesh, spin-polarised): 1.7 min (bands at 20 k-points) and 2.2 min (bands at 66 k-points) on 16 vCPUs (Intel Xeon).", "Together these used 3.8 vCPU-hours."]}}